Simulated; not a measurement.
{"formula": "Ti3FeNi2", "space_group": "Cmmm", "property": "relaxed structure and formation energy", "method": {"name": "r²SCAN", "program": "dft", "known_error": "On magnetic metals in our tests, it missed measured formation enthalpies by 0.08 eV per atom and volumes by 2% on average. Its competing phases and elements may have used any of our builds. Put on one zero, their energies agreed within 0.13 meV per atom in nine of ten, but about one magnetic run in fifty ended in another state."}, "notes": ["A learned potential took the relaxation's first steps, and DFT finished it. No distortion of lower symmetry was looked for, except any that an order of spins or orbitals brings, so the crystal may be unstable against one.", "The hull is built from a list of measured and predicted phases of these elements, in the same method. Most of those were relaxed by a learned potential and then loosely by DFT, which in a few left the potential's cell as it was.", "In our tests the cohesive energies of 22 transition metals missed by 0.4 eV per atom on average, and a compound carries its elements' errors in proportion.", "The states at the Fermi level are averaged over about 0.1 eV.", "A label such as Ti1 counts that element's sites, in the structure's order.", "The formation energy is relative to ω-Ti (lower in r²SCAN than its usual form), ferromagnetic bcc Fe and ferromagnetic fcc Ni.", "Our list of phases has no other structure of this formula, so none was compared.", "r²SCAN puts the magnetic metals Cr, Fe and Co too low in energy beside many of their compounds, so one that has been made can seem unstable, most of all where that element is among its competing phases. In our tests, the formation energies of CoSb, Co₂P, Zr₂Co, HfCo₂, FeGe, FeSi and Cr₃Si lay about 0.1 to 0.2 eV per atom above measured ones, but those of Pt's alloys with Cr or Fe (CrPt₃, FePt, FePt₃ and Fe₃Pt) lay about as far below.", "r²SCAN can give a metal moments that are too large, or that the real one lacks, and can choose the wrong order."], "values": {"formation_energy_eV_per_atom": -0.298, "energy_above_hull_meV_per_atom": 45, "cohesive_energy_eV_per_atom": 4.97, "band_gap_eV": 0.0, "states_at_fermi_level_per_eV_per_atom": 0.96, "unenhanced_sommerfeld_coefficient_mJ_per_K2_per_mol_of_atoms": 2.27, "density_g_per_cm3": 6.56, "volume_Å3_per_atom": 13.36, "magnetic_order": "antiferromagnetic", "kind_of_order_is_decided_in_this_method": true, "net_moment_μB_per_formula_unit": 0.0, "dimensions_of_bonding": 3, "is_polar": false, "nearest_neighbours_Å": {"Ti–Fe": 2.55, "Ti–Ni": 2.57}, "neighbours": {"Ti1": "4 Fe at 2.59 Å, 4 Ni at 2.65 Å and 6 Ti (4 at 2.94 and 2 at 3.01 Å)", "Ti2": "2 Fe at 2.55 Å, 6 Ni (2 at 2.57 and 4 at 2.59 Å) and 6 Ti (2 at 2.94, 2 at 3.01 and 2 at 3.05 Å)", "Fe": "8 Ti (4 at 2.55 and 4 at 2.59 Å), 2 Fe at 3.01 Å and 4 Ni at 3.03 Å", "Ni": "8 Ti (2 at 2.57, 4 at 2.59 and 2 at 2.65 Å), 4 Ni (2 at 2.88 and 2 at 3.01 Å) and 2 Fe at 3.03 Å"}, "lowest_mixture_of_other_formulas": [{"formula": "TiNi", "space_group": "Cmcm", "share_of_atoms": 0.667, "formation_energy_eV_per_atom": -0.4, "structure_is_from": "the Materials Project"}, {"formula": "TiFe", "space_group": "Pm-3m", "share_of_atoms": 0.333, "formation_energy_eV_per_atom": -0.228, "structure_is_from": "the Materials Project"}], "energy_above_that_mixture_meV_per_atom": 45}, "structure": {"cell": {"a": 4.213, "b": 12.639, "c": 3.01}, "sites": [["Ti", "2a", 0, 0, 0], ["Ti", "4i", 0, 0.3373, 0], ["Fe", "2c", 0.5, 0, 0.5], ["Ni", "4j", 0, 0.1725, 0.5]], "relaxed_in": "r²SCAN", "before_relaxation": {"source": "a calculated one from the Alexandria database", "space_group": "Cmmm", "cell": {"a": 4.274, "b": 12.827, "c": 2.934}, "sites": [["Ti", "2a", 0, 0, 0], ["Ti", "4i", 0, 0.3359, 0], ["Fe", "2c", 0.5, 0, 0.5], ["Ni", "4j", 0, 0.1613, 0.5]]}}, "run_times": {"relaxation_and_ground_state": ["The learned potential PET-OMat, first guess at the structure, which DFT may not use (6 atoms): 7 s on 4 vCPUs (Intel Xeon).", "r²SCAN single point, 4 runs (6 atoms, spin-polarised): from 33 s (120 k-points) to 5.9 min (756 k-points, light settings) on 4 vCPUs (Intel Xeon), summing to 15 min.", "r²SCAN relaxation, 5 runs (spin-polarised): from 13 s (6 atoms, 432 k-points, 10 steps) to 2.1 min (12 atoms, 245 k-points, 10 steps) on 16 vCPUs, summing to 4.3 min.", "r²SCAN single point, 10 runs (6 atoms): from 12 s (560 k-points, light settings) to 47 s (1,080 k-points, spin-polarised) on 4 vCPUs (Intel Xeon), summing to 4.7 min.", "r²SCAN single point, 12 runs (spin-polarised): from 8 s (12 atoms, 280 k-points, light settings) to 2.0 min (12 atoms, 336 k-points, light settings) on 16 vCPUs, summing to 8.8 min.", "r²SCAN single point with band energies (12 atoms, 540 k-points, bands at 267 k-points, spin-polarised): 33 s on 16 vCPUs (AMD EPYC).", "Together these used 5.0 vCPU-hours."]}}